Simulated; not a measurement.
{"formula": "K2PdS8O26", "space_group": "P-1", "property": "electric field gradients and quadrupole couplings", "method": {"name": "r²SCAN", "program": "dft", "known_error": "In our tests on 74 crystals, 83 quadrupole couplings of various elements lay typically 10% from the measured ones, and within 25% four times in five, though small ones can be far off."}, "notes": ["The gradients are for atoms at rest. Vzz is the tensor's principal value of largest size. A coupling is the size of eQVzz/h, for the isotope's tabulated quadrupole moment Q (Stone, IAEA, INDC(NDS)-0833, 2021). A site's number counts its element's sites in the structure's order.", "The remaining notes are on the crystal's structure and ground state.", "In our tests on compounds of Rh, Ir, Pd, Pt or Au with oxygen or a halogen, the gap in r²SCAN was typically 30 to 50% narrower than HSE06's, which may itself be too wide."], "caution": "The crystal's structure or ground state is in some doubt; see the notes after the results.", "values": {"sites": {"K": {"Vzz_1e21_V_per_m2": 1.02, "asymmetry": 0.51, "Vzz_axis": "at 85° to its shortest bond (to O)", "isotope": "39K", "quadrupole_coupling_size_MHz": 1.49, "highest_NQR_line_MHz": 0.774}, "Pd": {"Vzz_1e21_V_per_m2": null}, "S1": {"Vzz_1e21_V_per_m2": 8.86, "asymmetry": 0.57, "isotope": "33S", "quadrupole_coupling_size_MHz": 14.9, "highest_NQR_line_MHz": 7.82}, "S2": {"Vzz_1e21_V_per_m2": 8.96, "asymmetry": 0.56, "isotope": "33S", "quadrupole_coupling_size_MHz": 15.0, "highest_NQR_line_MHz": 7.91}, "S3": {"Vzz_1e21_V_per_m2": -8.78, "asymmetry": 0.66, "isotope": "33S", "quadrupole_coupling_size_MHz": 14.7, "highest_NQR_line_MHz": 7.88}, "S4": {"Vzz_1e21_V_per_m2": -8.79, "asymmetry": 0.64, "isotope": "33S", "quadrupole_coupling_size_MHz": 14.7, "highest_NQR_line_MHz": 7.86}, "O1": {"Vzz_1e21_V_per_m2": 12.0, "asymmetry": 0.31, "isotope": "17O", "quadrupole_coupling_size_MHz": 7.45, "highest_NQR_line_MHz": 2.2}, "O2": {"Vzz_1e21_V_per_m2": 16.6, "asymmetry": 0.65, "isotope": "17O", "quadrupole_coupling_size_MHz": 10.3, "highest_NQR_line_MHz": 2.87}, "O3": {"Vzz_1e21_V_per_m2": 14.6, "asymmetry": 0.22, "isotope": "17O", "quadrupole_coupling_size_MHz": 9.03, "highest_NQR_line_MHz": 2.68}, "O4": {"Vzz_1e21_V_per_m2": 12.3, "asymmetry": 0.27, "isotope": "17O", "quadrupole_coupling_size_MHz": 7.59, "highest_NQR_line_MHz": 2.24}, "O5": {"Vzz_1e21_V_per_m2": 16.6, "asymmetry": 0.71, "isotope": "17O", "quadrupole_coupling_size_MHz": 10.3, "highest_NQR_line_MHz": 2.85}, "O6": {"Vzz_1e21_V_per_m2": 13.9, "asymmetry": 0.41, "isotope": "17O", "quadrupole_coupling_size_MHz": 8.63, "highest_NQR_line_MHz": 2.51}, "O7": {"Vzz_1e21_V_per_m2": 12.3, "asymmetry": 0.3, "isotope": "17O", "quadrupole_coupling_size_MHz": 7.61, "highest_NQR_line_MHz": 2.24}, "O8": {"Vzz_1e21_V_per_m2": 12.0, "asymmetry": 0.11, "isotope": "17O", "quadrupole_coupling_size_MHz": 7.41, "highest_NQR_line_MHz": 2.22}, "O9": {"Vzz_1e21_V_per_m2": 12.3, "asymmetry": 0.27, "isotope": "17O", "quadrupole_coupling_size_MHz": 7.6, "highest_NQR_line_MHz": 2.25}, "O10": {"Vzz_1e21_V_per_m2": 11.9, "asymmetry": 0.14, "isotope": "17O", "quadrupole_coupling_size_MHz": 7.34, "highest_NQR_line_MHz": 2.19}, "O11": {"Vzz_1e21_V_per_m2": 17.8, "asymmetry": 0.64, "isotope": "17O", "quadrupole_coupling_size_MHz": 11.0, "highest_NQR_line_MHz": 3.1}, "O12": {"Vzz_1e21_V_per_m2": 12.1, "asymmetry": 0.02, "isotope": "17O", "quadrupole_coupling_size_MHz": 7.49, "highest_NQR_line_MHz": 2.25}, "O13": {"Vzz_1e21_V_per_m2": 11.8, "asymmetry": 0.13, "isotope": "17O", "quadrupole_coupling_size_MHz": 7.3, "highest_NQR_line_MHz": 2.18}}}, "structure": {"cell": {"a": 7.427, "b": 8.743, "c": 8.993, "alpha": 79.04, "beta": 90.18, "gamma": 71.87}, "sites": [["K", "2i", 0.3737, 0.7329, 0.6461], ["Pd", "1a", 0, 0, 0], ["S", "2i", 0.1292, 0.6838, 0.2725], ["S", "2i", 0.1706, 0.1741, 0.2048], ["S", "2i", 0.2784, 0.2205, 0.6884], ["S", "2i", 0.3752, 0.3071, 0.9675], ["O", "2i", 0.0207, 0.7535, 0.7623], ["O", "2i", 0.083, 0.3573, 0.6822], ["O", "2i", 0.089, 0.7616, 0.1097], ["O", "2i", 0.149, 0.7863, 0.373], ["O", "2i", 0.1937, 0.3291, 0.0588], ["O", "2i", 0.2041, 0.0348, 0.1252], ["O", "2i", 0.2538, 0.5194, 0.2939], ["O", "2i", 0.2574, 0.071, 0.6653], ["O", "2i", 0.3219, 0.1457, 0.3146], ["O", "2i", 0.3547, 0.46, 0.87], ["O", "2i", 0.3505, 0.1766, 0.8672], ["O", "2i", 0.4009, 0.2956, 0.605], ["O", "2i", 0.4578, 0.7813, 0.9375]], "relaxed_in": "r²SCAN", "starting_structure": "a calculated one from the Materials Project"}, "ground_state": {"method": "r²SCAN", "program": "dft", "energy_above_hull_meV_per_atom": 0, "magnetic_order": "none"}, "notes_on_the_results": {"notes": ["In 10²¹ V/m², Vzz comes out as −28.0 (asymmetry 0.09) at Pd. That isn't given as a value, since it's what is left of large parts that cancel, on which our codes have disagreed.", "The remaining notes are on the crystal's structure and ground state.", "The crystal's relaxation moved far from the starting structure."]}, "run_times": {"this_property": ["r²SCAN single point with electric field gradients (37 atoms, 80 k-points): 21 s on 16 vCPUs (AMD EPYC)."]}}